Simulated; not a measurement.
{"formula": "NH4VBr3", "space_group": "P6_3", "property": "refractive index and optical absorption", "method": {"name": "r²SCAN+U+rVV10 by independent particles, moved to HSE06's gap, without excitons, local fields, phonons or spin–orbit coupling", "program": "dft", "known_error": "We have no test on magnets, and in our tests on 54 other crystals with direct gaps over 1.2 eV, it missed the refractive index measured below the gap by 3% on average."}, "notes": ["In a magnet one shift for all transitions is crude, and those within an ion's own shell, which colour many such crystals, are missing. Local fields would lower the index and the absorption most for light polarised perpendicular to its chains.", "The onsets share the error of HSE06's gap. In our tests on 44 magnetic insulators of 3d metals, HSE06 missed the measured gap, mostly an edge of absorption, by 0.7 eV on average, and was usually too wide.", "The remaining notes are on the crystal's structure and ground state.", "In our tests on five chlorides and bromides, the gap in r²SCAN with a U was up to 1.5 eV too narrow.", "r²SCAN+U+rVV10 can choose the wrong magnetic order, or give one to a crystal that really has none."], "caution": "Some of these results are doubtful; see the notes after them.", "values": {"refractive_index_at_long_wavelengths": 1.83, "electronic_permittivity": 3.33, "refractive_index_at_589_nm": 1.86, "refractive_index_at_589_nm_by_polarisation": {"across c": 1.85, "along c": 1.88}, "birefringence_at_long_wavelengths": 0.017, "birefringence_at_589_nm": 0.023, "abbe_number": 32, "onset_of_direct_absorption_at_1_per_μm_eV": 4.22, "onset_above_band_gap_eV": 0.1, "onset_of_direct_absorption_at_10_per_μm_eV": 5.12, "direct_absorption_at_589_nm_per_μm": 0, "efficiency_of_an_ideal_solar_cell_0.5_μm_thick_by_direct_absorption_percent": 0.0}, "structure": {"cell": {"a": 7.387, "c": 6.303}, "sites": [["N", "2b", "1/3", "2/3", 0], ["H", "2b", "1/3", "2/3", 0.1625], ["H", "6c", 0.2004, 0.5343, 0.949], ["V", "2a", 0, 0, 0.205], ["Br", "6c", 0.1254, 0.7974, 0.4545]], "relaxed_in": "r²SCAN+U+rVV10 (U = 1 eV on V)", "starting_structure": "a calculated one from the Open Quantum Materials Database"}, "ground_state": {"method": "r²SCAN+U+rVV10", "program": "dft", "energy_above_hull_meV_per_atom": 3, "magnetic_order": "antiferromagnetic"}, "notes_on_the_results": {"notes": ["Every transition is moved up by 0.96 eV, which makes the least direct gap 4.14 eV, as in HSE06. That is also its band gap, to within 0.02 eV.", "The transition across r²SCAN+U+rVV10's least direct gap is weak: its Kane energy 2|p|²/m is 0.02 eV, as a mean over polarisations (0.02 across c and 0.01 along c). Several states lie at each end, and the Kane energy is summed over those at one end. The first transition at that point whose mean Kane energy is 1 eV or more lies 1.09 eV higher.", "The polarisations' onsets lie close together: their spread, from where one reaches 1 per μm to where all do, is 0.04 eV.", "Up to 11 eV, the mean ε₂, smoothed by 0.1 eV, has 5 peaks, of which the lowest in energy and the most prominent are 0.28 at 4.4 eV, 2.0 at 6.1 eV, 4.5 at 7.5 eV and 4.7 at 10.1 eV.", "The order of its spins splits polarisations that the given structure makes alike, so the spread of the onsets is unsure, and the birefringence may owe something to that order."]}, "run_times": {"this_property": ["HSE06 single point with band energies (36 atoms, 12 k-points, bands at 8 k-points, spin-polarised): 3.2 min on 16 vCPUs (Intel Xeon).", "r²SCAN+U+rVV10 single point with independent-particle optics (36 atoms, 80 k-points, 227 bands, k·p interpolation between the k-points, spin-polarised): 3.8 min on 16 vCPUs (Intel Xeon).", "r²SCAN+U+rVV10 single point with independent-particle optics (36 atoms, 80 k-points, 1 k-point for the optics, 80 empty bands, spin-polarised): 2.1 min on 16 vCPUs (Intel Xeon).", "Together these used 2.4 vCPU-hours."]}}